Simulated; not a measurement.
{"formula": "BiCu2Se3", "space_group": "Cc", "property": "plasma frequency and Fermi velocity", "method": {"name": "r²SCAN+rVV10", "program": "The DFT code and BoltzTraP2 26.3.1", "known_error": "In our tests on 28 metals, its plasma frequencies missed the measured ones by 13% in the median and were mostly too high, most of all in the magnets Fe and FeSn, at 1.7 and 2.6 times the measured."}, "notes": ["BoltzTraP2 interpolated the bands from 597 irreducible k-points. The sums over the Fermi surface are at 300 K, without spin–orbit coupling. The plasma frequency is Drude's, unscreened. All electrons are taken to have one mean free path λ, which isn't calculated. Correlations that make electrons heavier are left out."], "structure": {"cell": {"a": 6.571, "b": 13.74, "c": 6.523, "beta": 106.7}, "sites": [["Bi", "4a", 0, 0.0976, 0], ["Cu", "4a", 0.0209, 0.4274, 0.9585], ["Cu", "4a", 0.026, 0.2648, 0.4609], ["Se", "4a", 0.3898, 0.2155, 0.5857], ["Se", "4a", 0.3935, 0.3849, 0.0667], ["Se", "4a", 0.4342, 0.081, 0.0804]], "relaxed_in": "r²SCAN+rVV10", "starting_structure": "a calculated one from the Alexandria database"}, "values": {"plasma_frequency_eV": 2.41, "rms_fermi_velocity_1e5_m_per_s": 2.83, "resistivity_times_mean_free_path_1e-16_ohm_m2": 26.2, "lowest_plasma_frequency_eV": 2.29, "highest_plasma_frequency_eV": 2.64, "resistivity_times_mean_free_path_along_best_axis_1e-16_ohm_m2": 23.3, "resistivity_times_mean_free_path_along_worst_axis_1e-16_ohm_m2": 28.9}, "ground_state": {"method": "r²SCAN+rVV10", "program": "dft", "energy_above_hull_meV_per_atom": 76, "magnetic_order": "none"}, "notes_on_the_results": {"notes": ["The plasma frequency is 2.64 eV at 4° from [101], 2.30 along b and 2.29 at 3° from [10−1], with a root mean square of 2.41. On their own k-mesh, these sums have 0.65 states per eV and atom at the Fermi level.", "The resistivity times λ is 23.3 × 10⁻¹⁶ Ω m² at 7° from [101], 27.1 along b and 28.9 at 7° from [10−1], with a harmonic mean of 26.2."]}, "run_times": {"this_property": ["r²SCAN+rVV10 single point with band energies, 5 runs (12 atoms, 192 k-points): from 38 s (bands at 320 k-points) to 99 s (bands at 597 k-points) on 16 vCPUs, summing to 6.0 min.", "BoltzTraP2, band interpolation and Boltzmann transport, 3 runs (12 atoms, 4 bands): from 2 s (84 irreducible k-points) to 4 s (597 irreducible k-points) on 4 vCPUs (AMD EPYC), summing to 9 s.", "Together these used 97 vCPU-minutes."]}}